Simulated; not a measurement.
{"formula": "Na2ZnCl4", "space_group": "Pnma", "property": "lattice thermal conductivity", "of": {"temperature_K": 300}, "method": {"name": "the phonons' Boltzmann equation with three-phonon, four-phonon and isotope scattering, and wave-like tunnelling between branches, on forces from r²SCAN", "program": "Our DFT code, phono3py 4.13 and FourPhonon 1.3, with our own scripts for the force constants", "known_error": "In our test of r²SCAN near 300 K on 7 crystals with such strongly damped phonons, it was typically a factor of 1.4 from the measured value, and mostly too low."}, "notes": ["The crystal is taken as perfectly ordered, and any mixing of its elements on one kind of site, as in a solid solution, would usually lower the conductivity, and greatly if their masses differ widely.", "The conductivity is a mean over directions, for the perfect lattice as it is at 0 K, whether or not that survives to this temperature.", "The force constants were fitted to the forces in 50 randomly displaced supercells, with Born charges found by perturbation theory in our DFT code with r²SCAN.", "The strongest bonds set the cubic forces' share, which says little of a loosely held atom.", "The carriers' medians are weighted by the heat that each mode carries, and that of the free path needn't be the product of the other two. These medians follow whichever modes still carry the heat, so more scattering can raise them.", "Branches are counted from the lowest at each wavevector.", "The phonons' mesh has 189 wavevectors, and a listed mode's share of the heat is that of all its equivalent wavevectors together. The modes nearest Γ also stand for the longer waves that the mesh misses, so their shares, and those of the lowest frequencies, depend on the mesh. The four-phonon rates are sampled at random, so the lifetime and share of a mode that is scattered mostly that way can be far off.", "Tunnelling between branches is in the conductivity, and is left out of the shares of the heat and of the medians.", "An element's sites are numbered in the order in which the structure lists them.", "Wavevectors q are in the reciprocal axes of the conventional cell.", "The remaining notes are on the crystal's structure and ground state.", "The gap of a halide in r²SCAN is typically 25 to 35% too narrow, by our tests."], "caution": "Some of these results are doubtful; see the notes after them.", "values": {"conductivity_W_per_m_K": 1.0, "conductivity_by_axis_W_per_m_K": {"a": 0.75, "b": 0.99, "c": 1.3}, "isotopically_pure_conductivity_W_per_m_K": 1.0, "conductivity_in_100_nm_grains_W_per_m_K": 0.86, "conductivity_by_axis_within_one_100_nm_grain_W_per_m_K": {"a": 0.64, "b": 0.87, "c": 1.1}, "frequency_below_which_heat_is_carried_in_100_nm_grains_cm-1": {"50%": 36, "90%": 96}, "percent_of_heat_by_the_lowest_three_branches_in_100_nm_grains": 54, "lattice_thermal_diffusivity_mm2_per_s": 0.64, "isochoric_heat_capacity_MJ_per_m3_K": 1.57, "heat_carriers": {"median_free_path_nm": 14, "median_speed_km_per_s": 1.7, "median_lifetime_ps": 7.1, "percent_of_heat_capacity_that_carries_half_the_heat": 0.93}, "frequency_below_which_heat_is_carried_cm-1": {"50%": 32, "90%": 86}, "percent_of_heat_by_frequency_cm-1": {"0 to 20": 21, "20 to 40": 45, "40 to 60": 15, "60 to 80": 7, "80 to 100": 4, "100 to 120": 3, "120 to 140": 2, "over 140": 3}, "percent_of_heat_by_branch": {"1": 18, "2": 25, "3": 17, "4": 6, "5": 6, "6": 2, "7 to 84": 26}, "modes_that_carry_the_most_heat": [{"branch": 3, "at": "q = (0, 0, 1/9)", "equivalent_wavevectors": 2, "frequency_cm-1": 24, "speed_km_per_s": 4.1, "lifetime_ps": 22, "percent_of_heat": 4.8}, {"branch": 2, "at": "q = (1/3, 0, 1/9)", "equivalent_wavevectors": 4, "frequency_cm-1": 19, "speed_km_per_s": 1.8, "lifetime_ps": 32, "percent_of_heat": 3.1}, {"branch": 2, "at": "q = (0, 1/7, 1/9)", "equivalent_wavevectors": 4, "frequency_cm-1": 16, "speed_km_per_s": 1.9, "lifetime_ps": 35, "percent_of_heat": 3.1}, {"branch": 2, "at": "q = (1/3, 1/7, 1/9)", "equivalent_wavevectors": 8, "frequency_cm-1": 22, "speed_km_per_s": 1.8, "lifetime_ps": 18, "percent_of_heat": 3.0}, {"branch": 3, "at": "q = (0, 1/7, 0)", "equivalent_wavevectors": 2, "frequency_cm-1": 20, "speed_km_per_s": 3.2, "lifetime_ps": 21, "percent_of_heat": 2.8}, {"branch": 3, "at": "q = (0, 1/7, 1/9)", "equivalent_wavevectors": 4, "frequency_cm-1": 31, "speed_km_per_s": 3.6, "lifetime_ps": 7.8, "percent_of_heat": 2.5}, {"branch": 3, "at": "q = (1/3, 0, 0)", "equivalent_wavevectors": 2, "frequency_cm-1": 26, "speed_km_per_s": 2.9, "lifetime_ps": 12, "percent_of_heat": 2.2}, {"branch": 5, "at": "q = (1/3, 1/7, 1/9)", "equivalent_wavevectors": 8, "frequency_cm-1": 40, "speed_km_per_s": 3.0, "lifetime_ps": 4.4, "percent_of_heat": 2.1}], "heat_capacity_weighted_anharmonic_linewidth_percent_of_frequency": 5.9, "cubic_forces_at_classical_thermal_displacements_percent_of_harmonic": 29, "four_phonon_percent_of_heat_carrying_phonons_scattering": 16, "tunnelling_percent_of_conductivity": 26}, "structure": {"cell": {"a": 13.672, "b": 8.025, "c": 6.385}, "sites": [["Na", "4a", 0, 0, 0], ["Na", "4c", 0.23, 0.25, 0.4912], ["Zn", "4c", 0.4085, 0.25, 0.9116], ["Cl", "4c", 0.0623, 0.25, 0.7322], ["Cl", "4c", 0.4085, 0.25, 0.2626], ["Cl", "8d", 0.1656, 0.5255, 0.2595]], "relaxed_in": "r²SCAN", "starting_structure": "a calculated one from the Materials Project"}, "ground_state": {"method": "r²SCAN", "program": "our DFT code", "energy_above_hull_meV_per_atom": 0, "magnetic_order": "none"}, "notes_on_the_results": {"notes": ["The conductivity would be 15% higher without four-phonon scattering, and unchanged in the relaxation-time approximation.", "Our own correction for the longest sound waves, which phono3py's mesh samples poorly, gives 11% of the conductivity.", "The grains' walls are taken to scatter every phonon. The conductivity in grains includes 0.26 W/(m K) of tunnelling, which was calculated again with the walls' scattering added to the modes' widths. The values by axis within one grain include tunnelling.", "Tunnelling isn't calculated again for the mean values without four-phonon scattering and with one isotope of each element, but is held at 0.26 W/(m K).", "By the fitted force constants, the lowest optical mode at Γ is 34 cm⁻¹, moving the atoms mostly along b, with 56% of its kinetic energy on Cl (27% on Cl1 and 16% on Cl3), 26% on Zn and 18% on Na (16% on Na1); and the lowest mode of the waves that double the cell, at q = (1/2, 0, 0), is 21 cm⁻¹, moving the atoms mostly along b, with 56% of its kinetic energy on Cl (27% on Cl3 and 16% on Cl1), 27% on Zn and 18% on Na. Under 40 cm⁻¹ the fit can be off by tens of cm⁻¹, and can hide a weak instability. A mode can be low because its atoms are heavy, so these shares needn't show which atom is held most loosely.", "At 300 K its phonons are strongly damped. Heat then also shifts their frequencies, which is left out, and can change the value by a third or more.", "A separate calculation of its harmonic spectrum, by frozen waves, found no imaginary mode at its own wavevectors.", "The remaining notes are on the crystal's structure and ground state.", "Only estimates put some other structures of this formula higher, so one may still be lower. They rest partly on a stored DFT result in ABINIT's r²SCAN, shifted by a fit to the scale of our DFT code's r²SCAN, and partly on structures that a learned potential relaxed, and DFT didn't."]}, "run_times": {"this_property": ["Drawing of randomly displaced supercells: 2 s on 4 vCPUs (AMD EPYC).", "Our DFT code, r²SCAN single point, 54 runs: from 9 s (84 atoms, 2 k-points) to 37 s (140 atoms, 4 k-points) on 16 vCPUs (AMD EPYC), summing to 14 min.", "Our DFT code, r²SCAN DFPT permittivity and Born charges with their ground state (28 atoms, 18 k-points, further k-points of its own for the field's response): 21 s on 16 vCPUs (AMD EPYC).", "phono3py and FourPhonon, phonon Boltzmann transport with three-phonon scattering and randomly sampled four-phonon processes, after a fit of force constants to given forces (28 atoms, 189 three-phonon q-points): 4.8 min on 16 vCPUs (Intel Xeon).", "Together these used 5.0 vCPU-hours."]}}